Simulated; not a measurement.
{"subject": "Diffusion of one Hf adatom on bare β-Mo₂N(001)", "series": ["Adatoms on bare β-Mo₂N(001), in which the adatom changes", "Hf adatoms on bare faces of compounds and semiconductors, in which the substrate changes"], "substrate": "The cell has Mo₆₄N₃₂ and one adatom, in 12.01 × 12.01 Å at 90°, and is 21.9 Å high. The slab was cut from the bulk crystal, with 4 atomic layers. The lowest 2 are held at the bulk's places. The best arrangements from annealing with the learned potential PET-MAD-S were at most 0.01 eV lower in DFT. Its lattice constants are r²SCAN+rVV10's. In r²SCAN+rVV10 this slab is slightly lower with weak magnetic moments, which may be an artefact of the functional. The clean slab was relaxed in each semilocal method, also from one random shake, which found nothing lower by over 0.02 eV.", "method": {"rev-vdW-DF2": "Plane-wave PAW in the DFT code, with a cutoff of 510 eV (the middle of a smooth one), 3 × 3 k-points centred on Γ, Gaussian smearing of 0.15 eV extrapolated to zero, and a dipole correction. Sites and saddles were run without spin, unless a test of each found a lower magnetic state. Each site and saddle is converged to 0.03 eV/Å on DFT's own forces, and each saddle's DFT curvature along its path is negative or nearly zero, unless a doubt says otherwise. Forces had an SCF tolerance of 1e-6 eV an atom, which is looser than the default. Each energy had the default, and the program's search for lower electronic states. In a magnetic slab that search keeps the order of the slab's moments.", "r²SCAN+rVV10": "Converged in the same way in the same cell, with a cutoff of 510 eV. Its points began at rev-vdW-DF2's, and it had no search of its own for other sites or paths.", "RPBE": "Converged in the same way in the same cell, with a cutoff of 510 eV. Its points began at rev-vdW-DF2's, and it had no search of its own for other sites or paths.", "search": "The learned potential PET-MAD-S v1.6.0 and then PET-OMAD-S v1.0.0, corrected to this case's 32 rev-vdW-DF2 points, proposed the structures. From 9 unlike places it found 3 sites and traced 5 paths between sites. Exchange with the surface's atoms isn't covered. Every energy here is DFT's, but which sites a saddle joins, and the stability of each point in other directions, rest on that corrected potential.", "left_out": "The energies have no zero-point or thermal part, and no spin–orbit coupling. The cell is neutral, and the surface has no defects but those named."}, "known_errors": ["Against 87 measured barriers on flat faces, mostly of metals, r²SCAN+rVV10's median error is 26% (0.08 eV), more often too high than too low, which misses our mark of 20%. Between cases that share an adatom or a substrate and differ by over 0.1 eV, it has the right order in 169 of 186 pairs, with a mean error of 47% of the mean difference. The measurements have errors too, and those of different laboratories sometimes differ severalfold. Only 9 of them aren't on metals (Ge(001), Si(001), TiO2(110), graphene), and there the median error is 31% (0.09 eV), or 26% in PBEsol.", "Against 26 measured adsorption energies of metal atoms, nearly all on metals, r²SCAN+rVV10's median error is 26% (0.53 eV; always guessing the measured median gives 15%), and it binds too strongly in 21. That misses our mark of 10%.", "A harder search from other starts, begun on another potential, was made for 19 random cases of this sort (4 slower ones, on the less symmetric faces above all, had not ended, and may do worse). It changed 1 of 18 barriers by over 0.03 eV (+0.12 eV), and 3 more had a value in only one of the searches. Rearranged structures are only met by chance, and it met one over 0.1 eV below the usual search's lowest in 4 of those cases. In one its lowest site was 0.1 eV (3%) lower.", "Thicker or wider slabs of this sort weren't tried with an adatom."], "meanings": "An adsorption energy is from the clean slab and the free atom, and is negative where the atom binds. A barrier for hopping is the highest saddle on the lowest route that was found from the adatom's lowest site to a copy of it, less that site's energy. A structure counts as rearranged, and not as a site, if an atom of the slab has left its place, or if the adatom lies over 2 Å below where it would touch the slab from above (by covalent radii).", "doubts": ["Some of these results are doubtful; see the notes after them."], "energies_eV": {"barrier for hopping, in the easiest direction": {"rev-vdW-DF2": 0.718, "r²SCAN+rVV10": 0.899, "RPBE": 0.726}, "adsorption energy": {"rev-vdW-DF2": -5.659, "r²SCAN+rVV10": -5.786, "RPBE": -4.786}}, "agreement_between_methods": ["The barrier for hopping spans 0.181 eV among these 3 methods, or 23% of their mean size.", "The adsorption energy spans 1.000 eV among these 3 methods, or 18% of their mean size.", "They agree on the sign of each energy that more than one of them gives."], "rates_per_second": {"about": "At 25, 100, 250 and 400 °C, for crossing one copy of that saddle from the site that its barrier counts from, by transition-state theory with no tunnelling or recrossing. Every method takes rev-vdW-DF2's prefactors, which treat the adatom alone, on a held slab, as a quantum harmonic oscillator. The prefactors haven't been checked against measurements, and an error of 0.1 eV in a barrier changes a rate 49-fold at 25 °C and 5.6-fold at 400 °C.", "hopping, in the easiest direction": {"prefactor": "1.2e12, 1.2e12, 1.2e12, 1.2e12 (from vibrations of 1.3, 1.8 and 5.4 THz at the site, and 2.7 and 4.1 THz across the saddle)", "rev-vdW-DF2": "8.8e-1, 2.4e2, 1.5e5, 5.1e6", "r²SCAN+rVV10": "7.7e-4, 8.7e-1, 2.6e3, 2.2e5", "RPBE": "6.5e-1, 1.9e2, 1.2e5, 4.4e6", "fastest_over_slowest": "1.1e3, 2.8e2, 55, 23"}}, "routes_in_rev-vdW-DF2": {"barrier for hopping, in the easiest direction": "Routes of this height span the whole plane. On the corrected potential one of them has 3 moves, of 1.0, 2.2 and 1.0 Å, and advances by (-3.0, 3.0) Å."}, "sites_and_saddles_in_rev-vdW-DF2": {"lowest site": {"nearest_neighbours_A": "1 N at 2.01, 2 Mo at 2.88, 2 Mo at 2.92", "height_over_the_clean_slab's_outermost_atom_A": 1.62, "most_displaced_atom_of_the_slab": "N, by 0.39 Å", "adatom's_Bader_charge_e": 0.79, "adatom's_Hirshfeld_moment_muB": 0.0, "change_in_the_work_function_eV": -0.43, "atoms_around_the_adatom_A": "Hf 0.00 0.00 0.00; N 0.00 0.00 -2.01; Mo 1.50 -1.50 -1.94; Mo -1.50 1.50 -1.94; Mo 1.59 1.59 -1.86; Mo -1.59 -1.59 -1.87; Mo 0.00 0.00 -4.00"}, "saddle of the hop": {"energy_over_the_lowest_site_eV": 0.718, "nearest_neighbours_A": "1 N at 2.47, 1 Mo at 2.49, 1 Mo at 2.61", "height_over_the_clean_slab's_outermost_atom_A": 1.64, "most_displaced_atom_of_the_slab": "N, by 0.13 Å", "adatom's_Bader_charge_e": 0.71, "adatom's_Hirshfeld_moment_muB": 0.0, "change_in_the_work_function_eV": -0.34, "adatom's_rough_share_of_the_motion_along_the_path": 0.93, "atoms_around_the_adatom_A": "Hf 0.00 0.00 0.00; N -0.17 1.86 -1.62; Mo 1.38 0.32 -2.04; Mo -1.76 0.29 -1.91; Mo 1.27 -2.60 -1.90; N 2.92 -1.20 -1.74; Mo -1.62 -2.62 -1.97; N -3.24 -1.19 -1.67; Mo -0.22 -1.20 -3.74; Mo 1.39 3.36 -1.91"}, "other site 1": {"energy_over_the_lowest_site_eV": 0.042, "nearest_neighbours_A": "2 Mo at 2.69, 2 Mo at 2.71", "height_over_the_clean_slab's_outermost_atom_A": 1.37, "most_displaced_atom_of_the_slab": "N, by 0.10 Å", "adatom's_Bader_charge_e": 0.65, "adatom's_Hirshfeld_moment_muB": 0.0, "change_in_the_work_function_eV": -0.27, "atoms_around_the_adatom_A": "Hf 0.00 0.00 0.00; Mo -1.51 1.51 -1.63; Mo 1.51 -1.51 -1.63; Mo -1.50 -1.50 -1.68; Mo 1.50 1.50 -1.68; N -3.08 0.01 -1.42; N 0.01 -3.08 -1.42; N -0.01 3.08 -1.42; N 3.08 -0.01 -1.42; Mo 0.00 0.00 -3.40"}, "other site 2": {"energy_over_the_lowest_site_eV": 0.434, "nearest_neighbours_A": "1 N at 1.97, 1 Mo at 2.54, 1 Mo at 2.91, 1 Mo at 3.02", "height_over_the_clean_slab's_outermost_atom_A": 1.76, "most_displaced_atom_of_the_slab": "N, by 1.10 Å, with its neighbours 1 Mo at 1.91, 1 Hf at 1.97 Å", "adatom's_Bader_charge_e": 0.87, "adatom's_Hirshfeld_moment_muB": 0.0, "change_in_the_work_function_eV": -0.37, "atoms_around_the_adatom_A": "Hf 0.00 0.00 0.00; N 1.15 -1.30 -0.93; Mo -0.93 0.79 -2.22; Mo 2.05 0.65 -1.96; Mo -0.76 -2.17 -1.96; N -2.42 2.28 -1.85; Mo 2.18 -2.33 -2.16; Mo 0.64 -0.77 -4.00"}}, "clean_surface": {"work_function_eV": {"rev-vdW-DF2": 4.14, "r²SCAN+rVV10": 3.77, "RPBE": 3.64}, "top_layer's_d_band_centre_from_the_Fermi_level_eV": {"rev-vdW-DF2": {"Mo": -0.27}}, "largest_Hirshfeld_moment_of_an_atom_muB": {"rev-vdW-DF2": 0.0, "r²SCAN+rVV10": 0.51, "RPBE": 0.0}}, "free_atom": {"moment_muB": {"rev-vdW-DF2": 2.0, "r²SCAN+rVV10": 2.0, "RPBE": 2.0}}, "notes_on_the_results": {"doubts": ["The clean slab is magnetic in r²SCAN+rVV10 (up to 0.51 μB on an atom), but not in rev-vdW-DF2 and RPBE. That magnetism may be an error of the functional, which its values then carry."]}, "run_times": ["r²SCAN+rVV10 relaxation of a clean slab (96 atoms): 3,805 s on 16 vCPUs (AMD EPYC).", "rev-vdW-DF2 relaxation of a clean slab, 2 runs (96 atoms): 217 to 707 s each on 16 vCPUs (AMD EPYC).", "search for sites and paths on the learned potential PET-MAD-S v1.6.0 (97 atoms): 376 s on 8 vCPUs (Intel Xeon).", "rev-vdW-DF2 single points that steer the search in the DFT code, 6 runs (97 atoms): 145 to 380 s each on 16 vCPUs (AMD EPYC, AMD EPYC 9755, Intel Xeon).", "search for sites and paths on the learned potential PET-OMAD-S v1.0.0, corrected to the DFT points so far, 4 runs (97 atoms): 174 to 449 s each on 8 vCPUs (AMD EPYC).", "rev-vdW-DF2 points that settle a minimum, and its search for lower states, in the DFT code, 3 runs (97 atoms): 780 to 930 s each on 16 vCPUs (AMD EPYC, Intel Xeon).", "rev-vdW-DF2 points that settle a saddle, and its search for lower states, in the DFT code, 3 runs (97 atoms): 759 to 1,766 s each on 16 vCPUs (AMD EPYC, Intel Xeon).", "rev-vdW-DF2 single point of a clean slab, with the search for lower states, in the DFT code (96 atoms): 525 s on 16 vCPUs (AMD EPYC).", "rev-vdW-DF2 states of a free atom in the DFT code (1 atoms): 42 s on 8 vCPUs (AMD EPYC).", "rev-vdW-DF2 single points for the adatom's vibrations in the DFT code, 2 runs (97 atoms): 389 to 399 s each on 16 vCPUs (Intel Xeon 6975P-C).", "r²SCAN+rVV10 single point of a clean slab, with the search for lower states, in the DFT code (96 atoms): 1,159 s on 16 vCPUs (AMD EPYC).", "r²SCAN+rVV10 states of a free atom in the DFT code (1 atoms): 101 s on 8 vCPUs (AMD EPYC).", "r²SCAN+rVV10 points that settle a saddle, and its search for lower states, in the DFT code, 3 runs (97 atoms): 1,290 to 3,376 s each on 32 vCPUs (AMD EPYC, Intel Xeon).", "r²SCAN+rVV10 points that settle a minimum, and its search for lower states, in the DFT code, 2 runs (97 atoms): 1,192 to 2,129 s each on 32 vCPUs (AMD EPYC, Intel Xeon).", "RPBE relaxation of a clean slab, 2 runs (96 atoms): 234 to 774 s each on 16 vCPUs (AMD EPYC).", "RPBE single point of a clean slab, with the search for lower states, in the DFT code (96 atoms): 645 s on 16 vCPUs (AMD EPYC).", "RPBE states of a free atom in the DFT code (1 atoms): 24 s on 8 vCPUs (AMD EPYC).", "RPBE points that settle a saddle, and its search for lower states, in the DFT code, 3 runs (97 atoms): 583 to 2,559 s each on 16 vCPUs (Intel Xeon).", "RPBE points that settle a minimum, and its search for lower states, in the DFT code, 2 runs (97 atoms): 616 to 730 s each on 16 vCPUs (AMD EPYC, Intel Xeon)."]}